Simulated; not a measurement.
{"formula": "Rh4PdPt8", "space_group": "C2/m", "property": "orbital make-up of the electronic states", "method": {"name": "r²SCAN, with Löwdin's projections of the states", "program": "our DFT code", "known_error": "In our tests on 61 crystals, our DFT code and VASP agreed within 0.05 eV on a centre and 1 point on a share nine times in ten, but another choice of orbitals often changes a share by 10 to 60% of itself, and typically moves a centre by 0.1 eV, or by 0.3 for an early metal's d and 0.7 for a metal's p."}, "notes": ["Our DFT code projects the states on free atoms' orbitals, made orthogonal by Löwdin's method, and our own script averages over energy, so counts and shares are approximate.", "A shell's centre is the mean energy of the middle 80% of its filled states, over all its element's atoms, and its marks are the means around their 10% and 90% points. Its count includes its share of the bonds, so a formally empty shell has one too.", "Energies are from the Fermi level, and states are counted down to −12 eV. A shell may have gaps between its marks, so its centre is a mean and needn't be a level. Weight in a distant band can pull a mark far out, and the centre too.", "Densities of states are of both spins, and are converged to about 5%, except beside narrow peaks and in dips. Those at the Fermi level are averaged over about 0.1 eV, so beside a steep edge they take in its tail.", "The rest of the states lies in shells that aren't named, such as most elements' outer s, or in no orbital, as between the atoms. Most metals' empty p shells aren't projected on, so their neighbours' counts and shares take in part of that weight.", "These states are calculated without spin–orbit coupling, which would split Pt 5d.", "The remaining notes are on the crystal's structure and ground state.", "The magnetic orders were compared without spin–orbit coupling, which is strong on Rh, and can change which is lowest.", "r²SCAN can give a metal moments that are too large, or that the real one lacks, and can choose the wrong order."], "structure": {"cell": {"a": 8.751, "b": 3.893, "c": 11.383, "beta": 94.56}, "sites": [["Rh", "4i", 0.1537, 0, 0.5371], ["Rh", "4i", 0.3847, 0, 0.8454], ["Pd", "2a", 0, 0, 0], ["Pt", "4i", 0.0779, 0, 0.7692], ["Pt", "4i", 0.2305, 0, 0.3098], ["Pt", "4i", 0.3072, 0, 0.0765], ["Pt", "4i", 0.4602, 0, 0.6144]], "relaxed_in": "r²SCAN", "starting_structure": "a calculated one from the Alexandria database"}, "values": {"filled_shells": {"Rh 4d": {"electrons_per_atom": 8.2, "centre_eV": -2.73, "lower_mark_eV": -5.7, "upper_mark_eV": -0.5}, "Pd 4d": {"electrons_per_atom": 9.2, "centre_eV": -3.01, "lower_mark_eV": -5.5, "upper_mark_eV": -0.7}, "Pt 5d": {"electrons_per_atom": 8.9, "centre_eV": -3.55, "lower_mark_eV": -6.0, "upper_mark_eV": -0.8}}, "states_at_the_fermi_level_per_eV_per_atom": 1.3, "mean_states_per_eV_per_atom_in_ranges_from_the_fermi_level": {"−1.5 to 0 eV": 1.33, "−0.3 to 0 eV": 1.55, "0 to 0.3 eV": 1.13, "0 to 1.5 eV": 0.72}, "shares_at_the_fermi_level_percent": {"Pt 5d": 53, "Rh 4d": 37, "Pd 4d": 6, "the rest": 4}, "states_at_the_fermi_level_per_eV_per_atom_of_its_element": {"Rh 4d": 1.56, "Pd 4d": 0.93, "Pt 5d": 1.12}}, "ground_state": {"method": "r²SCAN", "program": "our DFT code", "energy_above_hull_meV_per_atom": 7, "magnetic_order": "ferromagnetic"}, "notes_on_the_results": {"notes": ["Within 1.5 eV of the Fermi level the density of states, per eV and atom and averaged over about 0.1 eV, is highest (1.60) at −0.25 eV. Within 1.5 eV of the Fermi level it is lowest (0.25) at the upper end of that range."]}, "run_times": {"this_property": ["Our DFT code, r²SCAN single point with density of states (13 atoms, 300 k-points, 2,166-point k-mesh for the density of states, spin-polarised): 2.3 min on 16 vCPUs (AMD EPYC)."]}}